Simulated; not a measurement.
{"formula": "Sr4Pd", "space_group": "Pm-3m", "property": "electric field gradients and quadrupole couplings", "method": {"name": "r²SCAN", "program": "dft", "known_error": "In our tests on 74 crystals, 83 quadrupole couplings of various elements lay typically 10% from the measured ones, and within 25% four times in five, though small ones can be far off."}, "notes": ["The gradients are for atoms at rest. Vzz is the tensor's principal value of largest size. A coupling is the size of eQVzz/h, for the isotope's tabulated quadrupole moment Q (Stone, IAEA, INDC(NDS)-0833, 2021). A site's number counts its element's sites in the structure's order."], "caution": "The crystal's structure or ground state is in some doubt; see the notes after the results.", "structure": {"cell": {"a": 6.106}, "sites": [["Sr", "1a", 0, 0, 0], ["Sr", "3c", 0, 0.5, 0.5], ["Pd", "1b", 0.5, 0.5, 0.5]], "relaxed_in": "r²SCAN", "starting_structure": "a calculated one from the Alexandria database"}, "values": {"sites": {"Sr1": {"Vzz_1e21_V_per_m2": 0.0}, "Sr2": {"Vzz_1e21_V_per_m2": -6.96, "asymmetry": 0.0, "Vzz_axis": "along ⟨100⟩ (towards a neighbouring Pd)", "isotope": "87Sr", "quadrupole_coupling_size_MHz": 51.3, "highest_NQR_line_MHz": 8.55}, "Pd": {"Vzz_1e21_V_per_m2": 0.0}}}, "ground_state": {"method": "r²SCAN", "program": "dft", "energy_above_hull_meV_per_atom": 14, "magnetic_order": "none"}, "notes_on_the_results": {"notes": ["The remaining notes are on the crystal's structure and ground state.", "The crystal lies 14 meV per atom above another structure of this formula, one from OQMD in space group I4/mmm."]}, "run_times": {"this_property": ["r²SCAN single point with electric field gradients, 2 runs (5 atoms): 9 s (864 k-points) and 11 s (2,048 k-points) on 4 vCPUs (AMD EPYC)."]}}